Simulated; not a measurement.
{"formula": "CsYbCl3", "space_group": "Pm-3m", "property": "large polarons", "method": {"name": "r²SCAN+rVV10, by Fröhlich's model and Feynman's solution of it, from the band masses, the Born charges and the vibrations at Γ, with the response to a field in r²SCAN", "program": "dft", "known_error": "In our tests on six simple semiconductors and halides, the electrons' coupling lay within 20% of the value that follows from measurements in five (listed by Devreese, arXiv:cond-mat/0004497) and was half of it in CuCl (whose measured phonon we took from memory), and holes, edges of d or f bands and compounds of Pb, Bi or Po weren't tested."}, "notes": ["Masses are in electron masses, at the polar phonons' energy from each band edge, and α is the Fröhlich coupling. The model leaves out short-range forces, which can trap a carrier whatever its α.", "The remaining notes are on the crystal's structure and ground state.", "r²SCAN binds trivalent Yb too weakly, by about 0.6 eV for each Yb atom beyond its usual error, and divalent YbCl₂ by 0.4, in our tests against measurement.", "r²SCAN puts ytterbium's filled 4f states too high, so the real gap may be much wider than r²SCAN's.", "With spin–orbit coupling a gap in r²SCAN+rVV10 is usually too narrow, so it needn't be nearer the real one than the gap without."], "caution": "Some of these results are doubtful; see the notes after them.", "values": {"electron_frohlich_coupling": 3.53, "electron_polaron_binding_meV": 65, "electron_polaron_mass_m_e": 0.81, "hole_frohlich_coupling": 15.8, "hole_polaron_binding_meV": null, "hole_polaron_mass_m_e": null, "mean_longitudinal_polar_phonon_meV": 18}, "structure": {"cell": {"a": 5.361}, "sites": [["Cs", "1a", 0, 0, 0], ["Yb", "1b", 0.5, 0.5, 0.5], ["Cl", "3c", 0, 0.5, 0.5]], "relaxed_in": "r²SCAN+rVV10", "starting_structure": "a calculated one from the Materials Project"}, "ground_state": {"method": "r²SCAN+rVV10", "program": "dft", "energy_above_hull_meV_per_atom": 0, "magnetic_order": "none"}, "notes_on_the_results": {"notes": ["ε∞ is 3.21 and ε₀ is 9.17, and 1/ε∞ − 1/ε₀, as a mean over directions, is 0.202. The longitudinal polar modes that screen most lie between 15 and 34 meV.", "Electrons, at Γ: the conductivity mass is 0.37, and α uses ⟨√m⟩² = 0.37. Summed over the polar modes, α is 3.53, and with a mean phonon of 18 meV the length √(ħ/2mω) is 24.1 Å. The polaron is bound by 65.2 meV, and its mass is 0.81.", "Holes, at Γ: the conductivity mass is 9.2, and α uses ⟨√m⟩² = 7.5, over 3 bands. Summed over the polar modes, α is 15.84, and with a mean phonon of 18 meV the length √(ħ/2mω) is 5.4 Å. The polaron is bound by 518 meV, and its mass is 9900. The bands' mixing, which is left out, would make the polaron heavier. By direction and band, the masses run from about 3.6 to 14 or more, so one mass stands for them only roughly. The polaron's binding and mass count as no value, since so strongly coupled a carrier may well trap itself and hop, which a large polaron's model doesn't describe. At 0.59 Å⁻¹ from this edge the band is still within 0.03 eV of it, where even the heaviest fitted mass would put it 0.10 eV away. So the band is flatter along that way than the model takes it to be, or has another valley there, and these carriers' values are rough.", "A semilocal functional puts the filled 4f levels of Yb too high, which tends to make the screening too strong. A hole in those levels may really stay on one atom, which the model leaves out.", "With so narrow a calculated gap, ε∞ and a light band's mass can be far off, and the polarons' values with them.", "Spin–orbit coupling more than halves the gap in r²SCAN+rVV10, so these values, which leave it out, may be far off."]}, "run_times": {"this_property": ["r²SCAN+rVV10 finite-difference Γ-point phonons with their ground state (5 atoms, 128 k-points): 40 s on 16 vCPUs (AMD EPYC).", "r²SCAN DFPT permittivity and Born charges with their ground state (5 atoms, 128 k-points, 128-point k-mesh for the field's response in a reduced basis, 432-point k-mesh for the sum of the electric susceptibility): 63 s on 4 vCPUs (AMD EPYC).", "r²SCAN+rVV10 single point with band energies (5 atoms, 54 k-points, bands at 49 k-points): 8 s on 4 vCPUs (AMD EPYC).", "Together these used 15 vCPU-minutes."]}}